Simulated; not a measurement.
{"formula": "BaLa2ZnS5", "space_group": "I4/mcm", "property": "point defect", "of": {"defect": "La on Zn's site"}, "method": {"name": "r²SCAN supercell at one k-point, searched from several starting structures in PBEsol, corrected for its size, and set against HSE06's band edges", "program": "VASP 6.6.1, with our DFT code for the band edges and the permittivity, and pydefect 0.10.1 for the correction", "known_error": "This sort of defect wasn't checked systematically, but donors' levels deeper than 0.1 eV were 0.4 eV from measured ones on average, and anion vacancies' 0.6 eV; formation energies were 0.5 eV off for Schottky and Frenkel pairs, nearly all in halides, and a like calculation of neutral oxygen vacancies was 0.8 eV off."}, "notes": ["Charges from +1 to −1 were calculated, in a supercell of 72 atoms whose images lie 11.3 Å apart. There, at one mean-value k-point, away from Γ, VASP relaxed ten defect structures with PBEsol, and then, with r²SCAN, the best at each charge that the defect held. A relaxation stops, often at its first step in the second functional, once it is predicted to gain under 4 meV more in the first or 8 meV in the second, and that gain is counted. One that runs out of steps may have up to 50 meV left. The size correction (after Kumagai and Oba) uses a static permittivity of 20 to 22 by axis.", "Only the nearest neighbours are listed, so longer bonds may be left out.", "The remaining notes are on the crystal's structure and ground state.", "The gap in r²SCAN is typically 20 to 30% too narrow, by our tests."], "structure": {"cell": {"a": 8.009, "c": 13.671}, "sites": [["Ba", "4a", 0, 0, 0.25], ["La", "8h", 0.1632, 0.6632, 0], ["Zn", "4b", 0, 0.5, 0.25], ["S", "4c", 0, 0, 0], ["S", "16l", 0.1495, 0.6495, 0.3633]], "relaxed_in": "r²SCAN", "starting_structure": "a measured one from the Crystallography Open Database"}, "values": {"host_band_gap_eV": 2.33, "stable_charges": [1, 0], "transition_levels": [{"charges": "+1/0", "above_valence_band_eV": 2.32, "below_conduction_band_eV": 0.02, "kind": "shallow donor"}], "formation_energy_with_fermi_level_at_valence_band_top_eV": {"+1": 1.13, "0": 3.45}, "formation_energy_with_fermi_level_in_mid_gap_eV": 2.3, "growth_for_these_energies": {"favours_the_defect": "most", "chemical_potentials_from_elements_at_0_K_eV": {"La": -3.25, "Zn": -0.02}, "in_equilibrium_with": ["solid BaLa₂S₄ (structure by analogy)", "solid La₂S₃ from the Materials Project", "solid LaZn₁₃ from the Materials Project"]}, "opposite_growth": {"chemical_potentials_from_elements_at_0_K_eV": {"La": -6.18, "Zn": -1.83}, "in_equilibrium_with": ["solid ZnS from the Materials Project", "solid LaS₂ from the Materials Project", "solid Ba₂ZnS₃ from the Materials Project"], "adds_to_formation_energy_eV": 1.12}}, "ground_state": {"method": "r²SCAN", "program": "our DFT code", "energy_above_hull_meV_per_atom": 0, "magnetic_order": "none"}, "notes_on_the_results": {"notes": ["Aligned by the mean electrostatic potential, HSE06's valence-band top lies 0.36 eV below r²SCAN's, and its conduction-band bottom 0.13 eV above r²SCAN's, whose gap is 1.84 eV with the supercell's settings. Unless it is said below, a deep level stays put while those edges move, so its depth changes by that edge's shift.", "The level (+1/0) is shallow: no deeper state of its electron was found by a search that began in PBEsol, and a hydrogen-like model with a calculated band mass of 0.54 free-electron masses binds it by roughly 0.017 eV.", "At a charge of +1, it has 5 S at 2.58 to 3.05 Å, where Zn had 4 S at 2.29 Å, and lies 0.5 Å off the site, and 2 S atoms have moved 0.6 to 0.7 Å off their sites.", "Where La has a partly filled d or f shell, its levels are less sure, since r²SCAN misplaces such a shell. Much of the conduction-band bottom lies on La, whose 4f levels r²SCAN misplaces, so the defect's levels are less sure than usual. At a charge of −1 the extra electrons spread widely from each of the search's usual starting structures that settled in PBEsol, whose conduction band lies too low. So three distorted starting structures were relaxed again at a k-point where that band lies 0.52 eV higher. None gave a settled structure with those electrons localised in the gap. A DX centre isn't ruled out."]}, "run_times": {"this_property": ["Our DFT code, r²SCAN single point (18 atoms, 3×3×3 k-mesh): 11 s on 4 vCPUs (AMD EPYC).", "Our DFT code, HSE06 single point with band energies (18 atoms, 3×3×3 k-mesh, bands at 1 k-point): 1.8 min on 16 vCPUs (AMD EPYC).", "Our DFT code, r²SCAN single point with band energies (18 atoms, 75 k-points, bands at 4 k-points): 19 s on 4 vCPUs (AMD EPYC).", "Our DFT code, r²SCAN DFPT Γ-point phonons, permittivity and Born charges with their ground state (18 atoms, 32 k-points, further k-points of its own for the field's response): 43 s on 16 vCPUs (AMD EPYC).", "pydefect, finite-size charge corrections, 11 runs: 3 s each on 4 vCPUs (AMD EPYC), summing to 33 s.", "Its runs, timed or not, include those on the perfect crystal, and any on an element, but not those behind its hull of competing phases."]}}